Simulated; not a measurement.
{"formula": "BaCaRh2N2", "space_group": "P-4m2", "property": "relaxed structure and formation energy", "method": {"name": "r²SCAN", "program": "dft", "known_error": "On compounds other than oxides and halides in our tests, it missed measured formation enthalpies by 0.06 eV per atom and volumes by 1.6% on average. Its competing phases and elements may have used one too. Put on one zero, their energies agreed within 0.13 meV per atom in nine of ten, but about one magnetic run in fifty ended in another state."}, "notes": ["A learned potential took the relaxation's first steps, and DFT finished it. No distortion of lower symmetry was looked for, except any that an order of spins or orbitals brings, so the crystal may be unstable against one.", "The hull is built from a list of measured and predicted phases of these elements, in the same method. Most of those were relaxed by a learned potential and then loosely by DFT, which in a few left the potential's cell as it was.", "In our tests the cohesive energies of 22 transition metals missed by 0.4 eV per atom on average, and a compound carries its elements' errors in proportion.", "The states at the Fermi level are averaged over about 0.1 eV.", "The formation energy is relative to bcc Ba, fcc Ca, fcc Rh and N₂ molecules.", "Our list of phases has no other structure of this formula, so none was compared."], "values": {"formation_energy_eV_per_atom": -0.66, "energy_above_hull_meV_per_atom": 6, "cohesive_energy_eV_per_atom": 4.76, "band_gap_eV": 0.0, "states_at_fermi_level_per_eV_per_atom": 0.37, "unenhanced_sommerfeld_coefficient_mJ_per_K2_per_mol_of_atoms": 0.87, "density_g_per_cm3": 6.2, "volume_Å3_per_atom": 18.35, "magnetic_order": "none", "dimensions_of_bonding": 3, "is_polar": false, "nearest_neighbours_Å": {"Rh–N": 1.88, "Ca–N": 2.53, "Ba–N": 2.89}, "neighbours": {"Ba": "4 N at 2.89 Å and 8 Rh at 3.47 Å", "Ca": "4 N at 2.53 Å and 8 Rh at 3.14 Å [CaN₄ tetrahedron, angles 96 to 116°]", "Rh": "2 N at 1.88 Å (178° apart), 4 Ca at 3.14 Å, 1 Rh at 3.32 Å and 4 Ba at 3.47 Å", "N": "2 Rh at 1.88 Å (178° apart), 2 Ca at 2.53 Å and 2 Ba at 2.89 Å [NRh₂Ca₂Ba₂ octahedron, angles 81 to 96°]"}, "shortest_distances_of_other_pairs_Å": {"Ba–Ba": 3.76, "Ca–Ca": 3.76, "Ba–Ca": 3.89}, "lowest_mixture_of_other_formulas": [{"formula": "BaRhN", "space_group": "P4/mmm", "share_of_atoms": 0.5, "formation_energy_eV_per_atom": -0.614, "structure_is_from": "our own calculations"}, {"formula": "CaRhN", "space_group": "P4_2/mmc", "share_of_atoms": 0.5, "formation_energy_eV_per_atom": -0.718, "structure_is_from": "Alexandria"}], "energy_above_that_mixture_meV_per_atom": 6}, "structure": {"cell": {"a": 3.763, "c": 7.772}, "sites": [["Ba", "1a", 0, 0, 0], ["Ca", "1d", 0, 0, 0.5], ["Rh", "2f", 0.5, 0.5, 0.2862], ["N", "2g", 0, 0.5, 0.2829]], "relaxed_in": "r²SCAN", "before_relaxation": {"source": "a calculated one from the Open Quantum Materials Database", "space_group": "P-4m2", "cell": {"a": 3.805, "c": 7.692}, "sites": [["Ba", "1a", 0, 0, 0], ["Ca", "1d", 0, 0, 0.5], ["Rh", "2f", 0.5, 0.5, 0.2908], ["N", "2g", 0, 0.5, 0.2847]]}}, "notes_on_the_results": {"notes": ["Through its 4 N, Ba shares edges with 2 Ca, and corners with 4 Ba (Ba–N–Ba 81°) and 4 Ca. Through its 4 N, Ca shares edges with 2 Ba, and corners with 4 Ba and 4 Ca (Ca–N–Ca 96°). That count leaves out Rh.", "The relaxed crystal is itself among the listed phases, one from OQMD.", "No lower state came from starting with parallel spins."]}, "run_times": {"relaxation_and_ground_state": ["The learned potential PET-MAD, first guess at the structure, which DFT may not use (6 atoms): 9 s on 4 vCPUs (Intel Xeon).", "r²SCAN single point, 5 runs (6 atoms): from 9 s (294 k-points, light settings) to 22 s (784 k-points) on 4 vCPUs, summing to 76 s.", "r²SCAN relaxation (6 atoms, 384 k-points, 4 steps): 15 s on 4 vCPUs (AMD EPYC).", "r²SCAN relaxation (6 atoms, 784 k-points, 6 steps): 11 s on 16 vCPUs (AMD EPYC).", "r²SCAN single point with band energies (6 atoms, 384 k-points, bands at 205 k-points): 28 s on 4 vCPUs (AMD EPYC).", "Together these used 11 vCPU-minutes."]}}